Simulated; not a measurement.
{"formula": "Cu2Ga2TeSe3", "space_group": "C2", "property": "phonon spectrum", "method": {"name": "harmonic phonons by finite displacements in r²SCAN", "program": "The DFT code for the forces and phonopy 4.13 for the dynamical matrices, with our own scripts for the force constants, their interpolation and the sums", "known_error": "In our tests of r²SCAN on insulators without moments, the highest optical frequency at Γ, without any longitudinal shift, was typically 1.3% from the measured one (91 crystals) and the entropy at 298 K 1.2% (62), with nine in ten within about 6 and 4%, but one soft polar mode was 30% too low. Those tests had phonopy's usual interpolation, and not this one, which hasn't been tested against measurement. It's least sure for the softest sound waves, which it can make too stiff or too soft, and so for the displacements, above all in layers, chains or molecules."}, "notes": ["The force constants are from frozen waves at 6 distinct wavevectors, on a superlattice that is at least 11 Å across.", "The LO–TO splitting is from Born charges and ε∞ found by perturbation theory with r²SCAN.", "The optical frequencies at Γ are without the shift of the longitudinal modes.", "The sums over the modes are given whether or not the crystal survives to each temperature, and leave out anharmonicity and thermal expansion.", "An instability between the calculated wavevectors could be missed, as could a weak one to a uniform strain.", "The Debye temperature is that of a Debye spectrum with the same mean frequency, and can lie far from the usual one, which rests on the sound waves.", "Wavevectors q are in the reciprocal axes of the conventional cell.", "The values leave out spin–orbit coupling.", "The remaining notes are on the crystal's structure and ground state.", "r²SCAN puts Cu's and Ag's filled d levels too high, so such a compound's gap is typically 0.6 to 1.1 eV too narrow, and can close."], "values": {"has_imaginary_modes": false, "highest_frequency_cm-1": 252, "optical_frequencies_at_gamma_cm-1": [63, 65, 81, 89, 89, 93, 148, 150, 166, 166, 172, 176, 185, 186, 189, 219, 222, 227, 229, 233, 238], "highest_longitudinal_frequency_at_gamma_cm-1": 252, "frequencies_at_zone_boundary_cm-1": {"q = (1/2, 1/2, 1/2)": [50, 51, 54, 55, 59, 62, 84, 85, 131, 134, 146, 151, 170, 175, 180, 186, 189, 192, 219, 227, 230, 232, 236, 242], "q = (1, 0, 1/2)": [53, 57, 66, 68, 70, 81, 88, 92, 114, 121, 142, 149, 169, 172, 178, 179, 190, 191, 217, 220, 230, 240, 241, 247], "q = (1, 0, 0)": [54, 57, 59, 63, 67, 70, 71, 75, 109, 114, 152, 156, 172, 182, 182, 185, 186, 189, 216, 224, 237, 240, 241, 247], "q = (1/2, 1/2, 0)": [55, 57, 66, 69, 72, 77, 91, 92, 113, 118, 146, 148, 168, 173, 176, 186, 187, 189, 215, 224, 232, 237, 238, 248], "q = (0, 0, 1/2)": [55, 57, 66, 69, 71, 77, 90, 92, 113, 116, 145, 150, 173, 173, 176, 180, 189, 191, 217, 223, 230, 237, 238, 248]}, "dispersion_cm-1": {"(ζ, 0, 0)": {"ζ = 0": [0, 0, 0, 63, 65, 82, 89, 89, 93, 148, 150, 166, 166, 172, 178, 185, 186, 193, 222, 222, 227, 230, 238, 249], "ζ = 1/4*": [18, 18, 30, 63, 64, 80, 86, 87, 91, 149, 151, 162, 168, 171, 179, 184, 187, 193, 219, 224, 228, 231, 239, 248], "ζ = 1/2*": [34, 35, 57, 63, 64, 77, 81, 82, 84, 150, 151, 154, 170, 174, 181, 184, 188, 192, 217, 224, 232, 235, 240, 247], "ζ = 3/4*": [48, 49, 61, 62, 72, 72, 75, 78, 88, 132, 152, 155, 172, 178, 183, 184, 187, 191, 216, 224, 236, 239, 241, 246], "ζ = 1": [54, 57, 59, 63, 67, 70, 71, 75, 109, 114, 152, 156, 172, 182, 182, 185, 186, 189, 216, 224, 237, 240, 241, 247]}, "(0, ζ, 0)": {"ζ = 0": [0, 0, 0, 63, 65, 81, 89, 89, 93, 148, 151, 166, 166, 172, 176, 186, 187, 189, 219, 223, 229, 233, 235, 249], "ζ = 1/4*": [35, 37, 56, 66, 66, 77, 86, 90, 94, 141, 147, 164, 167, 171, 177, 183, 188, 189, 217, 224, 231, 234, 235, 249], "ζ = 1/2*": [56, 59, 59, 62, 79, 84, 87, 89, 108, 128, 137, 155, 165, 175, 175, 187, 188, 189, 214, 224, 231, 237, 237, 248], "ζ = 3/4*": [56, 58, 61, 67, 71, 74, 77, 81, 114, 121, 142, 155, 169, 177, 179, 186, 188, 190, 216, 228, 232, 238, 240, 246], "ζ = 1": [54, 57, 59, 63, 67, 70, 71, 75, 109, 114, 152, 156, 172, 182, 182, 185, 186, 189, 216, 224, 237, 240, 241, 247]}, "(0, 0, ζ)": {"ζ = 0": [0, 0, 0, 63, 65, 81, 89, 89, 93, 148, 150, 166, 166, 172, 177, 185, 186, 192, 222, 224, 227, 232, 238, 243], "ζ = 1/8*": [18, 22, 33, 64, 66, 79, 86, 89, 94, 147, 149, 163, 168, 172, 177, 182, 188, 191, 221, 226, 227, 232, 238, 244], "ζ = 1/4*": [34, 42, 64, 65, 67, 76, 84, 88, 94, 142, 148, 157, 170, 174, 177, 180, 189, 190, 219, 225, 228, 234, 238, 246], "ζ = 3/8*": [47, 57, 62, 67, 74, 80, 88, 92, 94, 131, 146, 151, 172, 175, 176, 179, 189, 190, 217, 224, 229, 236, 238, 247], "ζ = 1/2": [55, 57, 66, 69, 71, 77, 90, 92, 113, 116, 145, 150, 173, 173, 176, 180, 189, 191, 217, 223, 230, 237, 238, 248]}}, "density_of_states": {"bin_width_cm-1": 20, "percent_of_modes": [0, 1, 9, 16, 9, 2, 4, 9, 13, 13, 4, 16, 5]}, "mean_frequency_cm-1": 148, "mean_frequency_by_element_cm-1": {"Cu": 120, "Ga": 169, "Te": 126, "Se": 160}, "debye_temperature_of_the_mean_frequency_K": 284, "widest_gap_cm-1": 19, "branch_groups": [{"branches": 18, "range_cm-1": [0, 195], "kinetic_energy_percent": {"Se": 37, "Cu": 33, "Ga": 15, "Te": 15}}, {"branches": 6, "range_cm-1": [214, 252], "kinetic_energy_percent": {"Ga": 54, "Se": 39}}], "zero_point_energy_meV_per_atom": 27.5, "vibrational_free_energy_meV_per_atom": {"50 K": 27, "100 K": 22, "200 K": -1, "298 K": -34, "600 K": -180, "1000 K": -433}, "vibrational_entropy_J_per_K_mol_atoms": {"50 K": 5.1, "100 K": 14.0, "200 K": 27.9, "298 K": 37.2, "600 K": 54.2, "1000 K": 66.8}, "isochoric_heat_capacity_J_per_K_mol_atoms": {"50 K": 8.8, "100 K": 17.0, "200 K": 22.4, "298 K": 23.7, "600 K": 24.6, "1000 K": 24.8}, "isochoric_specific_heat_at_298_K_J_per_g_K": 0.301, "mean_on_site_force_constant_N_per_m": {"Cu": 64, "Ga": 140, "Te": 147, "Se": 138}, "rms_displacement_along_one_axis_at_298_K_Å": {"Cu": 0.126, "Ga": 0.1, "Te": 0.095, "Se": 0.096}, "rms_displacement_along_one_axis_at_0_K_Å": {"Cu": 0.053, "Ga": 0.044, "Te": 0.038, "Se": 0.042}, "rms_displacement_by_axis_at_298_K_Å": {"Cu": {"a": 0.123, "b": 0.127, "c": 0.125}, "Ga": {"a": 0.099, "b": 0.101, "c": 0.101}, "Te": {"a": 0.099, "b": 0.093, "c": 0.096}, "Se": {"a": 0.095, "b": 0.095, "c": 0.095}}}, "structure": {"cell": {"a": 12.648, "b": 5.708, "c": 5.725, "beta": 116.41}, "sites": [["Cu", "4c", 0.1316, 0, 0.8688], ["Ga", "4c", 0.1282, 0.5232, 0.388], ["Te", "2a", 0, 0.2506, 0], ["Se", "2b", 0, 0.7701, 0.5], ["Se", "4c", 0.2498, 0.2641, 0.7513]], "relaxed_in": "r²SCAN", "starting_structure": "a calculated one from the Open Quantum Materials Database"}, "ground_state": {"method": "r²SCAN", "program": "dft", "energy_above_hull_meV_per_atom": 14, "magnetic_order": "none"}, "notes_on_the_results": {"notes": ["For the interpolation, each force constant, apart from the dipoles' part, which is summed by Ewald's method, is shared among its pair's periodic images, with weights that fall as the seventh power of their distance, and the shares are then adjusted to meet Born and Huang's conditions of rotational invariance and zero stress. That leaves the modes at the superlattice's own wavevectors as they were calculated.", "The zone's boundary is listed only where a wave doubles the cell. The softest mode there has 33% of its kinetic energy on Cu, 31% on Te, 23% on Se and 13% on Ga. Cu moves furthest.", "The dispersion's lines are in the reciprocal axes of the conventional cell, and run from Γ up to the wave that doubles the primitive cell. A point with * is interpolated, which is least sure for the lowest branches, and can make a real mode imaginary, or an imaginary one real. At ζ = 0 the longitudinal modes have their shift for that direction."]}, "run_times": {"this_property": ["r²SCAN single point (8 atoms, 288 k-points): 70 s on 4 vCPUs (AMD EPYC).", "r²SCAN single point, 113 runs: from 19 s (8 atoms, 288 k-points) to 60 s (16 atoms, 144 k-points) on 16 vCPUs (AMD EPYC), summing to 73 min.", "r²SCAN DFPT permittivity and Born charges with their ground state (8 atoms, 200 k-points, further k-points of its own for the field's response): 3.7 min on 16 vCPUs (AMD EPYC).", "phonopy, phonon spectrum and thermal properties from given force constants (8 atoms): 2 s on 4 vCPUs (AMD EPYC).", "phonopy, phonon spectrum and thermal properties from given force constants (8 atoms): 11 s on 1 vCPU (Intel Xeon).", "phonopy, phonon density of states from given force constants (8 atoms): 5 s on 1 vCPU (Intel Xeon).", "phonopy, phonon dispersion from given force constants (8 atoms): 1 s on 1 vCPU (Intel Xeon).", "Together these used 21 vCPU-hours."]}}